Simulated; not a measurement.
{"formula": "Y2Ir3AuSi4", "space_group": "P-4m2", "property": "Mössbauer parameters", "of": {"nucleus": "193Ir"}, "method": {"name": "r²SCAN", "program": "dft", "known_error": "These runs use's own PAW data, which differ from the ground state's."}, "notes": ["Spin–orbit coupling is left out, which can move the gradients at and beside Ir and Au. In our tests it moved some heavy elements' by next to nothing, and Bi's in Bi₂Se₃ by over half.", "Where the asymmetry is near 1, the signs and Vzz's axis say little."], "values": {"sites": {"Ir1": {"isomer_shift_mm_per_s": -0.21, "quadrupole_splitting_mm_per_s": -2.63, "Vzz_1e21_V_per_m2": -17.0, "asymmetry": 0, "Vzz_axis": "along c"}, "Ir2": {"isomer_shift_mm_per_s": 1.28, "quadrupole_splitting_mm_per_s": 0.41, "Vzz_1e21_V_per_m2": 2.3, "asymmetry": 0.98}}, "mean_isomer_shift_mm_per_s": 0.78}, "structure": {"cell": {"a": 4.137, "c": 9.954}, "sites": [["Y", "2g", 0, 0.5, 0.2605], ["Ir", "1a", 0, 0, 0], ["Ir", "2g", 0, 0.5, 0.6244], ["Au", "1b", 0.5, 0.5, 0], ["Si", "1c", 0.5, 0.5, 0.5], ["Si", "1d", 0, 0, 0.5], ["Si", "2g", 0, 0.5, 0.8584]], "relaxed_in": "r²SCAN", "starting_structure": "a calculated one from the Alexandria database"}, "ground_state": {"method": "r²SCAN", "program": "dft", "energy_above_hull_meV_per_atom": 82, "magnetic_order": "none"}, "notes_on_the_results": {"notes": ["The parameters are for atoms at rest. Velocities are for the γ ray of 73 keV. The splitting has the sign of eQVzz, for the ground level's tabulated quadrupole moment Q of +751 mb (Stone, IAEA, INDC(NDS)-0833, 2021). A site's number counts its element's sites in the structure's order.", "At Ir2 the asymmetry is so near 1 that the quadrupole splitting and Vzz have no sign.", "By Löwdin's projections in the DFT code, Ir1's d orbitals hold 8.17 electrons, and dxy + dx²−y² − (dxz + dyz)/2 − dz² is −0.12, with z along the axis of Vzz; Ir2's d orbitals hold 8.16 electrons, and dxy + dx²−y² − (dxz + dyz)/2 − dz² is +0.02, with z along the axis of Vzz. These counts move charge from anions to cations, so they compare only between sites with like neighbours, and to about 0.03 electron. A positive imbalance makes Vzz more positive, but uneven p orbitals, which aren't counted, often outweigh it.", "The isomer shift is against Ir metal, from the density at the nucleus by a straight line that is fitted to the measured shifts of 7 sites. So few sites make the known error itself unsure, and five of them are complex ions, which we calculated in salts of our own choice."]}, "run_times": {"this_property": ["r²SCAN single point with electric field gradients (10 atoms, 2,352 k-points): 74 s on 4 vCPUs (Intel Xeon).", "r²SCAN single point with electric field gradients on a coarser k-mesh as a check (10 atoms, 1,152 k-points): 1.8 min on 4 vCPUs (Intel Xeon).", "r²SCAN single point (10 atoms, 576 k-points): 68 s on 4 vCPUs (Intel Xeon).", "Together these used 17 vCPU-minutes."]}}